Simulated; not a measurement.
{"formula": "La2MgAg4Zn3", "space_group": "P-4m2", "property": "plasma frequency and Fermi velocity", "method": {"name": "r²SCAN", "program": "The DFT code and BoltzTraP2 26.3.1", "known_error": "In our tests on 28 metals, its plasma frequencies missed the measured ones by 13% in the median and were mostly too high, most of all in the magnets Fe and FeSn, at 1.7 and 2.6 times the measured."}, "notes": ["BoltzTraP2 interpolated the bands from 616 irreducible k-points. The sums over the Fermi surface are at 300 K, without spin–orbit coupling. The plasma frequency is Drude's, unscreened. All electrons are taken to have one mean free path λ, which isn't calculated. Correlations that make electrons heavier are left out."], "values": {"plasma_frequency_eV": 4.89, "rms_fermi_velocity_1e5_m_per_s": 5.36, "resistivity_times_mean_free_path_1e-16_ohm_m2": 11.7, "lowest_plasma_frequency_eV": 4.63, "highest_plasma_frequency_eV": 5.02, "resistivity_times_mean_free_path_along_best_axis_1e-16_ohm_m2": 10.8, "resistivity_times_mean_free_path_along_worst_axis_1e-16_ohm_m2": 13.9}, "structure": {"cell": {"a": 4.292, "c": 11.715}, "sites": [["La", "2g", 0, 0.5, 0.261], ["Mg", "1a", 0, 0, 0], ["Ag", "1c", 0.5, 0.5, 0.5], ["Ag", "1d", 0, 0, 0.5], ["Ag", "2g", 0, 0.5, 0.8556], ["Zn", "1b", 0.5, 0.5, 0], ["Zn", "2g", 0, 0.5, 0.6317]], "relaxed_in": "r²SCAN", "starting_structure": "a calculated one from the Alexandria database"}, "ground_state": {"method": "r²SCAN", "program": "dft", "energy_above_hull_meV_per_atom": 60, "magnetic_order": "none"}, "notes_on_the_results": {"notes": ["The plasma frequency is 5.02 eV in the ab plane and 4.63 along c, with a root mean square of 4.89. On their own k-mesh, these sums have 0.69 states per eV and atom at the Fermi level.", "The resistivity times λ is 10.8 × 10⁻¹⁶ Ω m² in the ab plane and 13.9 along c, with a harmonic mean of 11.7."]}, "run_times": {"this_property": ["r²SCAN single point with band energies (10 atoms, 196 k-points, bands at 45 k-points): 32 s on 4 vCPUs (AMD EPYC).", "r²SCAN single point with band energies, 6 runs (10 atoms, 196 k-points): from 12 s (bands at 105 k-points) to 32 s (bands at 616 k-points) on 16 vCPUs (AMD EPYC), summing to 2.5 min.", "BoltzTraP2, band interpolation and Boltzmann transport, 4 runs (10 atoms, 10 bands): from 5 s (45 irreducible k-points) to 8 s (616 irreducible k-points) on 4 vCPUs (Intel Xeon), summing to 25 s.", "Together these used 43 vCPU-minutes."]}}